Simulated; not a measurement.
{"material": "amorphous Ge₃₀P₁₀Se₄₂Te₁₈", "nominal_atomic_percent": {"Ge": 30.0, "P": 10.0, "Se": 42.0, "Te": 18.0}, "how_its_cells_were_made": "A learned potential (a NEP) cooled 6 melts of about 100 atoms (starting temperature 1200 K) at 0.7 K/ps, under 0.3 GPa, and another, PET-MAD, annealed them. VASP, in r²SCAN+rVV10 without spin, then relaxed each glass's atoms and volume at 0 K. The melts were cooled under a load, which was chosen to bring six trial glasses near their measured densities. So fast a quench leaves more disorder than a real glass has, and the composition may really crystallise or unmix.", "cell": "Number 2 of 6. One cell's values scatter about the glass's.", "atoms_in_the_cell": {"Ge": 30, "P": 10, "Se": 42, "Te": 18}, "structure": {"method": "A learned potential's quench, last relaxed in r²SCAN+rVV10 by our DFT code.", "cubic_cell_side_angstrom": 14.456, "positions_angstrom": {"Ge": [[1.86, 8.59, 5.66], [2.51, 11.29, 12.99], [12.24, 13.52, 14.24], [10.36, 3.75, 5.72], [3.79, 2.9, 2.46], [7.56, 11.78, 1.04], [7.74, 8.58, 5.21], [8.92, 0.84, 0.76], [2.48, 4.75, 12.83], [5.42, 0.24, 1.74], [5.57, 11.02, 12.39], [12.78, 1.27, 9.61], [7.88, 6.46, 6.62], [3.71, 13.17, 5.94], [13.94, 11.58, 4.7], [8.98, 8.47, 0.27], [13.76, 7.18, 7.65], [7.62, 8.12, 11.38], [13.72, 10.82, 13.08], [4.74, 4.71, 1.01], [8.54, 4.41, 1.16], [1.61, 5.45, 1.88], [7.34, 10.64, 6.62], [0.74, 9.08, 1.92], [13.64, 0.38, 6.21], [1.01, 14.27, 7.77], [11.41, 6.96, 4.86], [8.61, 2.36, 7.99], [4.27, 6.14, 7.51], [12.24, 2.22, 13.1]], "P": [[0.5, 10.33, 6.52], [7.5, 14.16, 10.07], [14.21, 5.55, 9.31], [8.89, 13.24, 7.09], [10.49, 9.72, 13.35], [10.67, 5.33, 13.49], [9.16, 1.17, 9.97], [8.52, 9.9, 2.14], [1.94, 5.32, 9.54], [6.99, 14.01, 7.92]], "Se": [[12.51, 8.91, 14.08], [3.54, 6.73, 1.39], [2.17, 4.05, 3.74], [0.28, 6.85, 5.5], [13.98, 0.78, 13.57], [6.64, 9.09, 3.04], [9.49, 2.56, 2.31], [6.71, 5.48, 2.13], [14.19, 6.74, 2.26], [0.95, 10.26, 11.47], [10.19, 6.37, 1.12], [7.01, 7.75, 13.66], [10.35, 0.62, 13.26], [5.48, 12.35, 2.04], [2.46, 4.55, 7.49], [4.0, 12.73, 11.8], [11.46, 6.86, 7.4], [9.29, 13.26, 1.88], [12.16, 3.15, 10.96], [5.72, 5.43, 5.81], [4.84, 4.38, 13.12], [1.88, 3.47, 10.89], [2.58, 9.45, 3.63], [8.69, 4.14, 13.27], [13.65, 9.58, 8.14], [7.33, 6.15, 10.06], [4.16, 9.77, 13.84], [12.13, 12.2, 12.08], [3.13, 0.73, 7.31], [1.26, 3.77, 0.18], [13.15, 10.1, 3.06], [9.98, 4.29, 8.05], [10.91, 14.22, 9.49], [7.92, 12.48, 5.17], [6.73, 1.15, 14.38], [0.24, 14.37, 10.07], [7.66, 11.9, 13.12], [9.18, 5.59, 4.62], [9.24, 1.66, 5.79], [6.21, 9.81, 10.45], [12.15, 4.01, 0.17], [3.5, 8.42, 7.36]], "Te": [[4.75, 6.25, 10.09], [12.57, 3.9, 4.39], [5.9, 1.52, 10.63], [10.17, 8.52, 11.16], [1.84, 7.26, 12.44], [3.08, 0.94, 0.89], [5.49, 12.04, 8.05], [6.1, 3.0, 8.26], [1.34, 13.2, 3.89], [13.78, 6.67, 11.52], [2.05, 11.81, 7.76], [0.78, 12.12, 0.33], [13.18, 2.59, 7.45], [14.1, 1.14, 3.81], [12.07, 12.74, 6.08], [9.31, 11.09, 8.32], [10.16, 9.36, 4.77], [5.57, 1.68, 3.92]]}}, "density": {"method": "The volume that VASP's r²SCAN+rVV10 gave after the learned potential's quench.", "known_error": "It was about 4% under the measured density in 32 chalcogenide glasses and films.", "g_per_cm3": 4.45}, "thermal_conductivity": {"method": "Calculated by the harmonic theory of Allen and Feldman, in r²SCAN+rVV10 without spin, by our plane-wave PAW DFT code. That relaxed the cell's atoms again at its volume, to 0.003 eV/Å, and found its force constants by perturbation theory, at 300 eV and Γ. They were interpolated to 4×4×4 wavevectors, with the long-ranged forces of the Born charges. A mode's diffusivity sums its couplings to the others by the heat flux, and we gave that sum's delta function a Gaussian's standard deviation of 0.4 meV, which is four spacings of the lower half of the modes. The modes have Bose–Einstein statistics, and the structure is frozen at every temperature. Anharmonicity, the long free paths of sound waves, any electrons' heat and a film's interfaces are left out.", "known_error": "It usually reads low, and it failed its check on changes. For about 35 chalcogenide glasses and films at room temperature, it gave a median of about 0.75 of the measured value, and 0.6 to 1.15 for eight in ten. Most bulk selenides read about 0.7, as did Ge₂Sb₂Te₅, the best-measured film, while one laboratory's films and two Te-rich glasses mostly read high. It followed the changes among bulk Ge–Ga–Se glasses, but among like tellurides it did worse than assuming none. Other temperatures are unchecked, and many such glasses soften or crystallise below 600 K.", "at_300_k_w_per_m_k": 0.142, "along_x_y_and_z_at_300_k_w_per_m_k": [0.162, 0.165, 0.0982], "by_temperature_w_per_m_k": {"100 K": 0.128, "150 K": 0.136, "200 K": 0.139, "250 K": 0.141, "300 K": 0.142, "400 K": 0.143, "500 K": 0.143, "600 K": 0.143}}, "dielectric_response": {"method": "Perturbation theory in r²SCAN+rVV10 by our DFT code, on one shifted k-point, with the ions' part from the harmonic modes at Γ. One soft mode can dominate that part in a cell.", "known_error": "These weren't checked against measurements, and defect levels in a quenched cell's gap can inflate them. In 99 chalcogenide cells the electronic constant was a median 6% above that of a method in VASP, and the static one 9%. In this cell, the program warned that the k-points may be too few for this response.", "electronic_dielectric_constant": 9.18, "static_dielectric_constant": 16.3, "mean_born_charges_e": {"Ge": 2.2, "P": 0.41, "Se": -1.41, "Te": -0.61}}, "run_times": ["r²SCAN+rVV10 relaxation, perturbation theory with a field and Allen–Feldman sums in our DFT code (100 atoms): 968 s on 16 vCPUs (AMD EPYC)."]}